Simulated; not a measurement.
{"formula": "Mg2HgCdSe4", "space_group": "I-42m", "property": "point defect", "of": {"defect": "Li on Hg's site"}, "method": {"name": "r²SCAN+rVV10 supercell at one k-point, searched from several starting structures in PBEsol, corrected for its size, and set against HSE06's band edges", "program": "VASP 6.6.1, with our DFT code for the band edges and the permittivity, and pydefect 0.10.1 for the correction", "known_error": "Twenty-four acceptors' levels were 0.26 eV from measured ones on average, and mostly too deep, and localised holes were up to 0.8 eV too deep; formation energies were 0.5 eV off for Schottky and Frenkel pairs, nearly all in halides, and a like calculation of neutral oxygen vacancies was 0.8 eV off."}, "notes": ["Charges from +1 to −1 were calculated, in a supercell of 48 atoms whose images lie 11.3 Å apart. There, at one mean-value k-point, away from Γ, VASP relaxed ten defect structures with PBEsol, and then, with r²SCAN+rVV10, the best at each charge that the defect held. A relaxation stops, often at its first step in the second functional, once it is predicted to gain under 4 meV more in the first or 8 meV in the second, and that gain is counted. One that runs out of steps may have up to 50 meV left. The size correction (after Kumagai and Oba) uses a static permittivity of 9.5 to 10.3 by axis.", "Only the nearest neighbours are listed, so longer bonds may be left out.", "The remaining notes are on the crystal's structure and ground state.", "The gap in r²SCAN+rVV10 is typically 20 to 30% too narrow, by our tests.", "With spin–orbit coupling a gap in r²SCAN+rVV10 is usually too narrow, so it needn't be nearer the real one than the gap without."], "caution": "Some of these results are doubtful; see the notes after them.", "structure": {"cell": {"a": 6.047, "c": 11.946}, "sites": [["Mg", "4d", 0, 0.5, 0.25], ["Hg", "2a", 0, 0, 0], ["Cd", "2b", 0, 0, 0.5], ["Se", "8i", 0.2481, 0.2481, 0.3686]], "relaxed_in": "r²SCAN+rVV10", "starting_structure": "a calculated one from the Alexandria database"}, "values": {"host_band_gap_eV": 1.98, "stable_charges": [0, -1], "further_charges_may_be_stable": true, "transition_levels": [{"charges": "0/-1", "above_valence_band_eV": 0.38, "below_conduction_band_eV": 1.6, "kind": "hole localised at the defect"}], "formation_energy_with_fermi_level_at_valence_band_top_eV": {"+1": 1.09, "0": 0.98, "-1": 1.35}, "formation_energy_with_fermi_level_in_mid_gap_eV": 0.36, "growth_for_these_energies": {"favours_the_defect": "most", "chemical_potentials_from_elements_at_0_K_eV": {"Li": -2.1, "Hg": -0.44}, "in_equilibrium_with": ["the phases into which the crystal would decompose, in its place", "solid HgSe from the Materials Project", "solid MgSe from the Materials Project", "solid Li₂Se from the Materials Project", "solid MgSe₂ from the Materials Project"]}, "unpaired_electrons": {"0": 1, "-1": 0}, "capture_of_a_carrier": {"charge_before": 0, "captures": "electron", "zero_phonon_line_eV": 1.6, "relaxation_energy_eV": 0.64, "mean_phonon_energy_meV": 23, "huang_rhys_factor": 27.4, "classical_barrier_to_nonradiative_capture_eV": 0.36, "emission_peak_if_radiative_eV": 0.97, "emission_width_at_300_K_eV": 0.44}}, "ground_state": {"method": "r²SCAN+rVV10", "program": "our DFT code", "energy_above_hull_meV_per_atom": 26, "magnetic_order": "none"}, "notes_on_the_results": {"notes": ["Aligned by the mean electrostatic potential, HSE06's valence-band top lies 0.29 eV below r²SCAN+rVV10's, and its conduction-band bottom 0.20 eV above r²SCAN+rVV10's, whose gap is 1.49 eV with the supercell's settings. These values leave out spin–orbit coupling, which narrows the ground state's gap by 0.11 eV. Unless it is said below, a deep level stays put while those edges move, so its depth changes by that edge's shift.", "At the level (0/−1) the hole is localised on a single Se (one with 1 Cd, 1 Li and 2 Mg neighbours). Its energy is taken from the orbital that it empties, in the distorted cell with that orbital filled, since r²SCAN would spread it out, and moves with the valence-band top from r²SCAN to HSE06. It isn't known whether the defect can turn positive, since no starting structure put a second hole into the first one's distortion.", "At a charge of −1, it has 4 Se at 2.55 Å, where Hg had 4 Se at 2.67 Å. At a charge of 0 the defect has the localised hole. 68% of its orbital is on one Se. The Se's 2 bonds to Mg, of 2.53 Å, lengthen by 0.09 Å, its bond to Li, of 2.56 Å, lengthens by 0.62 Å, and its bond to Cd, of 2.62 Å, lengthens by 0.08 Å. The Se moves 0.41 Å relative to those neighbours.", "At a charge of +1 it or the atoms near it can rearrange, but the best such structure that was found misses being stable by 0.11 eV where it comes nearest: it has 4 Se at 2.43 to 2.58 Å, where Hg had 4 Se at 2.67 Å, and lies 0.5 Å off the site, and 2 Se atoms have moved 0.9 to 1.0 Å off their sites, and two Se have formed a bond of 2.43 Å.", "These energies put the crystal 26 meV per atom above its competing phases of other formulas, which is within the functional's error, so it is taken as level with them, which narrows the chemical potentials' range or fixes them.", "At a charge of 0 the defect can capture an electron from the conduction-band bottom, which frees 1.60 eV. The atoms then move, by 4.8 amu^½ Å in mass-weighted distance, and give 0.64 eV to phonons, so the emission peaks at 0.97 eV. Of that relaxation, 0.13 eV is the correction for the cell's size, mostly for the ions' polarisation beyond it. The motion and its forces are only those within the cell. By the forces that set off that motion, the phonons' mean energy is 23 meV, and so the Huang–Rhys factor is 27. That makes the band 0.29 eV wide at half its height in the cold, and 0.44 eV at 300 K. The two states' parabolas cross 0.36 eV up, which is the classical barrier to capture without light. Any error in HSE06's gap passes into these energies. Stiff modes rule the phonons' mean energy, so the Huang–Rhys factor is a lower bound. In our tests in GaN, this method's emission peaks were 0.15 to 0.9 eV too low.", "With the Fermi level less than 0.63 eV below the conduction-band bottom its energy is below zero, so it would form until it had pushed the Fermi level back."]}, "run_times": {"this_property": ["Our DFT code, r²SCAN single point, 2 runs (8 atoms): 9 s (75 k-points) and 14 s (200 k-points) on 4 vCPUs (AMD EPYC).", "Our DFT code, r²SCAN single point with band energies, 2 runs (8 atoms, 75 k-points): 8 s (bands at 3 k-points) and 26 s (bands at 49 k-points) on 4 vCPUs (AMD EPYC).", "Our DFT code, HSE06 single point with band energies (8 atoms, 75 k-points, bands at 1 k-point): 48 s on 16 vCPUs (AMD EPYC).", "Our DFT code, r²SCAN single point with band energies (8 atoms, 5×5×5 k-mesh, bands at 4 k-points): 7 s on 4 vCPUs (Intel Xeon 6975P-C).", "Our DFT code, r²SCAN DFPT Γ-point phonons, permittivity and Born charges with their ground state (8 atoms, 75 k-points, 7×7×7 k-mesh for the density and further k-points of its own for the field's response): 2.9 min on 4 vCPUs (Intel Xeon Platinum 8488C).", "pydefect, finite-size charge corrections, 13 runs: 2 to 3 s each on 4 vCPUs (AMD EPYC), summing to 31 s.", "Its runs, timed or not, include those on the perfect crystal, and any on an element, but not those behind its hull of competing phases."]}}